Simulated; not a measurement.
{"material": "amorphous SiO₂/largely crystalline HfO₂ with an oxide layer of 75% Y and 25% Mo", "family": "dipole layers between amorphous silica and largely crystalline hafnia", "design": {"dopant": "Y", "codopant": "Mo", "share": 25}, "added_cations_1e14_per_cm2": {"Mo": 1.81, "Y": 5.44}, "method": "Learned potentials made this structure. NEP89 quenched the two films, and PET-MAD relaxed them, and then, with every mass set to 25 u, melted the middle of the stack at 5000 K, held it at 3200 K for 4.5 ps, cooled it to 1400 K in 9 ps and then to 100 K, and relaxed it. r²SCAN at 500 eV (PAW, Γ point, dipole correction) then relaxed it for up to 12 steps, towards 0.12 eV/Å. Atoms tagged 0 stayed where the potentials put them, and those tagged 2 moved as one body. The undoped stacks' and crystalline oxides' values were calculated beforehand in the DFT code, with the same PAW files. A threshold shift is the vacuum step of a blank, which is the same stack with a layer of HfO₂, less this stack's.", "check_against_measurements": "This method missed its check: for six elements, differences between mean shifts were 0.32 V off, where 0.25 was allowed and predicting no change gives 0.44. That supports a large change's direction, and not its size. The other quantities are unchecked. No measured shift was compared for Mo. Measured with Y alone, in other stacks: −0.14 V for 0.1 nm of its oxide, and −0.22 V for 0.7 nm (Zheng et al., IEEE Transactions on Electron Devices, 2022).", "limits": "There is no silicon channel, gate metal or fixed charge, and the layer was put at the interface by hand. The potentials have no explicit long-range electrostatics. PET-MAD's energies favour large dipoles more than r²SCAN's do, so it probably exaggerates differences between layers. The slab's free faces can set its gap. The melt's height is fixed by an assumed volume for each oxide, which the added thickness mostly repeats.", "note": "This is one small glass. Its step scatters from glass to glass by 0.6 to 1.2 V, depending on the layer, so only the mean of many is a prediction. A state's shares are as the DFT code divides it among the atoms, and another division would give other shares.", "zero_of_the_shifts": "The blank only adds HfO₂ to HfO₂, which should shift nothing, yet its vacuum step lies 0.26 ± 0.05 V from that of the stack with no layer, for an unknown cause. So the zero of these shifts is unsure by about that much, and those from the blank were mostly more negative than the measured ones.", "threshold_shift_of_all_cells_V": {"mean": -0.419, "standard_error": 0.08, "cells": 128, "mean_from_the_stack_with_no_layer": -0.154}, "r2SCAN": {"vacuum_step_hafnia_less_silica_eV": -1.594, "slab_gap_eV": 2.342, "highest_filled_state_shares": {"O": 0.94, "Si": 0.02, "Hf": 0.0, "Mo": 0.0, "Y": 0.04}, "lowest_empty_state_shares": {"O": 0.39, "Si": 0.0, "Hf": 0.02, "Mo": 0.57, "Y": 0.02}, "threshold_shift_V": 0.229, "largest_force_left_eV_per_angstrom": 0.065, "dopants": {"Mo": {"effective_coordination_number": 4.06, "oxygen_bond_angstrom": 1.791, "share_of_its_oxygens_on_Si": 0.33, "share_of_its_oxygens_on_Hf": 0.22}, "Y": {"effective_coordination_number": 5.47, "oxygen_bond_angstrom": 2.276, "share_of_its_oxygens_on_Si": 0.5, "share_of_its_oxygens_on_Hf": 0.47}}, "Si_O_Si_bridges": 41, "oxygens_on_one_Si": 15, "O_O_bonds": 0}, "structure_from_the_learned_potentials": {"cell_angstrom": [10.5, 10.5, 30.0], "elements": "O O O O O Si Si O Si Si Si Si O O O O O O Si O O O Si O Si Si O Si Si O O O O O O Si O O O O Si O O O O Si Si Si O O O Si Si Si O O O O O O O Si O O O Si O O Si Si O O Hf O O O Hf Hf O O O O Hf O O Hf O O Hf O Hf O O O Hf O O O O O Hf Hf O O O O O O O Hf O O O O O O O Hf Hf Hf Hf O O O O O Hf O O Hf Hf O O Hf Hf O O Hf Hf O Hf Hf O O O O Mo O Y Mo Y Y O O O Y Y O O O O O Y O O O O", "tags": "00011101110100101100001110110011101000110001010010101100001001111000111112211211212111211122221112222112222221121112112221112222221211211211122111111111111111111111111", "positions_angstrom": [[0.65, 7.372, 8.812], [7.923, 1.244, 9.041], [8.606, 9.774, 6.028], [2.422, 3.438, 13.207], [5.51, 8.024, 9.84], [7.021, 7.354, 10.065], [7.054, 9.508, 6.471], [7.294, 4.153, 13.522], [8.501, 2.76, 9.412], [8.577, 3.643, 12.365], [3.577, 5.791, 7.403], [4.181, 8.022, 10.735], [9.646, 9.429, 8.336], [1.666, 3.479, 5.476], [8.075, 8.601, 10.281], [0.365, 2.667, 7.574], [1.454, 5.292, 15.727], [0.072, 8.302, 10.921], [6.63, 6.561, 7.206], [2.725, 1.775, 7.098], [2.504, 6.864, 6.804], [7.392, 6.573, 8.651], [2.81, 2.645, 11.904], [1.535, 1.797, 11.345], [7.634, 4.536, 15.158], [6.426, 0.661, 8.778], [5.46, 0.518, 10.043], [1.225, 8.82, 16.909], [10.016, 9.482, 6.768], [9.395, 3.806, 5.704], [10.064, 2.522, 9.822], [9.263, 2.437, 13.169], [2.707, 8.218, 10.108], [0.58, 0.2, 6.585], [6.434, 8.095, 13.519], [1.262, 1.297, 7.588], [8.175, 3.65, 8.017], [7.003, 2.709, 5.777], [6.906, 6.411, 11.349], [4.087, 6.402, 11.279], [0.353, 3.848, 6.428], [1.536, 0.612, 9.016], [5.041, 6.431, 7.495], [4.01, 1.527, 12.007], [3.737, 4.37, 6.657], [1.259, 7.455, 10.279], [5.783, 1.675, 6.086], [3.136, 2.977, 6.092], [0.19, 10.104, 16.658], [4.432, 2.27, 5.359], [4.817, 8.825, 18.89], [7.929, 3.869, 6.43], [2.985, 5.35, 10.472], [0.515, 1.261, 10.233], [6.676, 9.743, 8.044], [6.801, 7.912, 6.301], [5.627, 1.62, 7.721], [6.175, 0.134, 5.645], [1.576, 6.009, 10.958], [0.434, 5.36, 7.044], [0.163, 8.031, 6.351], [9.548, 9.211, 9.974], [9.937, 0.136, 10.651], [6.698, 5.872, 15.233], [9.21, 4.64, 15.466], [0.928, 6.899, 7.257], [2.892, 5.455, 8.835], [7.207, 5.324, 6.319], [4.948, 0.318, 11.539], [2.619, 6.439, 15.808], [3.316, 3.823, 10.836], [3.95, 6.035, 14.945], [10.33, 2.474, 19.272], [1.522, 0.074, 22.628], [10.266, 8.179, 24.638], [8.572, 6.507, 18.921], [6.836, 7.874, 19.008], [3.269, 1.49, 23.111], [8.58, 1.297, 18.925], [0.089, 2.22, 17.124], [6.771, 0.12, 24.583], [10.239, 1.252, 20.961], [10.267, 6.739, 23.114], [1.964, 7.93, 15.699], [6.9, 3.861, 20.234], [8.536, 5.115, 20.464], [5.018, 7.853, 22.824], [5.035, 3.655, 18.491], [1.571, 10.326, 20.547], [3.182, 9.134, 20.7], [5.019, 9.327, 24.213], [8.53, 5.325, 22.628], [3.268, 0.121, 24.584], [8.515, 7.851, 22.826], [3.278, 2.453, 19.167], [3.236, 1.248, 20.983], [1.602, 8.799, 18.649], [6.765, 8.179, 24.641], [5.018, 2.605, 22.821], [6.77, 5.37, 24.583], [5.019, 4.076, 24.212], [1.559, 4.977, 20.541], [5.401, 6.296, 18.825], [10.271, 5.37, 24.588], [3.269, 5.372, 24.586], [3.269, 8.181, 24.639], [8.53, 0.073, 22.628], [1.521, 5.324, 22.629], [10.271, 0.119, 24.586], [10.248, 7.767, 19.373], [1.495, 3.704, 18.897], [8.519, 2.602, 22.826], [3.35, 6.426, 20.852], [10.371, 9.243, 20.732], [1.318, 6.328, 19.102], [1.518, 7.852, 22.828], [8.026, 10.1, 14.791], [3.241, 7.553, 19.207], [3.267, 6.741, 23.113], [6.766, 6.74, 23.114], [1.519, 9.326, 24.214], [6.738, 1.109, 20.996], [6.81, 6.38, 20.968], [10.254, 3.946, 20.739], [5.023, 0.078, 22.628], [10.27, 2.929, 24.635], [8.519, 9.325, 24.213], [6.767, 2.931, 24.637], [1.521, 2.602, 22.824], [1.521, 4.075, 24.213], [8.437, 10.487, 20.543], [3.271, 2.93, 24.638], [8.657, 9.102, 18.945], [5.226, 4.996, 20.421], [6.768, 1.492, 23.112], [10.188, 6.491, 21.007], [6.911, 3.736, 16.437], [8.522, 4.076, 24.213], [4.985, 10.304, 20.556], [6.738, 9.16, 20.553], [7.022, 2.767, 18.28], [10.27, 1.489, 23.112], [5.02, 5.326, 22.627], [3.417, 3.941, 20.576], [7.902, 3.366, 10.84], [2.555, 10.075, 16.762], [1.513, 1.233, 16.53], [5.163, 10.16, 14.921], [8.427, 10.252, 17.051], [6.545, 9.778, 13.942], [10.365, 5.346, 17.215], [5.827, 5.992, 13.129], [1.53, 1.136, 19.008], [8.884, 3.881, 18.544], [3.301, 6.514, 17.343], [4.926, 10.262, 17.145], [0.396, 3.751, 13.926], [6.326, 0.342, 12.46], [9.681, 4.802, 12.454], [1.351, 1.561, 14.865], [10.474, 7.634, 17.239], [6.697, 1.13, 17.177], [5.152, 5.313, 16.798], [4.716, 0.988, 18.962], [2.999, 2.156, 17.048], [4.33, 9.303, 11.759], [6.736, 8.782, 17.214]]}, "structure_after_r2SCAN": {"cell_angstrom": [10.5, 10.5, 30.0], "elements": "O O O O O Si Si O Si Si Si Si O O O O O O Si O O O Si O Si Si O Si Si O O O O O O Si O O O O Si O O O O Si Si Si O O O Si Si Si O O O O O O O Si O O O Si O O Si Si O O Hf O O O Hf Hf O O O O Hf O O Hf O O Hf O Hf O O O Hf O O O O O Hf Hf O O O O O O O Hf O O O O O O O Hf Hf Hf Hf O O O O O Hf O O Hf Hf O O Hf Hf O O Hf Hf O Hf Hf O O O O Mo O Y Mo Y Y O O O Y Y O O O O O Y O O O O", "tags": "00011101110100101100001110110011101000110001010010101100001001111000111112211211212111211122221112222112222221121112112221112222221211211211122111111111111111111111111", "positions_angstrom": [[0.65, 7.372, 8.812], [7.923, 1.244, 9.041], [8.606, 9.774, 6.028], [2.49, 3.373, 13.216], [5.537, 8.021, 9.88], [7.039, 7.325, 10.066], [7.054, 9.508, 6.471], [7.284, 3.98, 13.345], [8.507, 2.747, 9.375], [8.575, 3.478, 12.261], [3.577, 5.791, 7.403], [4.184, 8.009, 10.731], [9.646, 9.429, 8.336], [1.666, 3.479, 5.476], [8.089, 8.573, 10.302], [0.365, 2.667, 7.574], [1.475, 5.007, 15.463], [0.088, 8.299, 10.925], [6.63, 6.561, 7.206], [2.725, 1.775, 7.098], [2.504, 6.864, 6.804], [7.392, 6.573, 8.651], [2.839, 2.621, 11.882], [1.526, 1.809, 11.35], [7.63, 4.31, 14.963], [6.426, 0.661, 8.778], [5.371, 0.501, 9.96], [1.29, 8.512, 16.569], [10.016, 9.482, 6.768], [9.395, 3.806, 5.704], [10.064, 2.509, 9.811], [9.2, 2.214, 13.027], [2.718, 8.198, 10.085], [0.58, 0.2, 6.585], [6.348, 7.932, 13.28], [1.262, 1.297, 7.588], [8.175, 3.65, 8.017], [7.003, 2.709, 5.777], [6.95, 6.288, 11.268], [4.09, 6.386, 11.254], [0.353, 3.848, 6.428], [1.536, 0.612, 9.016], [5.041, 6.431, 7.495], [4.044, 1.516, 11.981], [3.737, 4.37, 6.657], [1.266, 7.447, 10.275], [5.783, 1.675, 6.086], [3.136, 2.977, 6.092], [0.268, 9.806, 16.332], [4.432, 2.27, 5.359], [4.895, 8.456, 18.553], [7.929, 3.869, 6.43], [2.98, 5.342, 10.464], [0.512, 1.251, 10.23], [6.676, 9.743, 8.044], [6.801, 7.912, 6.301], [5.627, 1.62, 7.721], [6.175, 0.134, 5.645], [1.579, 6.004, 10.961], [0.434, 5.36, 7.044], [0.163, 8.031, 6.351], [9.555, 9.197, 9.973], [9.943, 0.123, 10.648], [6.683, 5.635, 15.095], [9.202, 4.405, 15.251], [0.928, 6.899, 7.257], [2.892, 5.455, 8.835], [7.207, 5.324, 6.319], [4.941, 0.298, 11.473], [2.631, 6.16, 15.455], [3.313, 3.814, 10.823], [3.96, 5.75, 14.599], [10.412, 2.106, 18.896], [1.597, -0.35, 22.257], [10.342, 7.755, 24.267], [8.654, 6.129, 18.541], [6.9, 7.499, 18.631], [3.345, 1.066, 22.74], [8.676, 0.926, 18.553], [0.216, 1.948, 16.726], [6.846, -0.304, 24.212], [10.324, 0.865, 20.581], [10.343, 6.315, 22.743], [1.973, 7.64, 15.312], [6.965, 3.473, 19.893], [8.604, 4.726, 20.095], [5.093, 7.429, 22.453], [5.069, 3.294, 18.183], [1.642, 9.952, 20.164], [3.247, 8.743, 20.354], [5.094, 8.903, 23.842], [8.605, 4.901, 22.257], [3.344, -0.303, 24.213], [8.591, 7.427, 22.455], [3.355, 2.077, 18.832], [3.298, 0.845, 20.611], [1.665, 8.463, 18.321], [6.84, 7.755, 24.27], [5.094, 2.181, 22.45], [6.845, 4.946, 24.212], [5.094, 3.652, 23.84], [1.64, 4.597, 20.18], [5.436, 5.927, 18.466], [10.347, 4.946, 24.217], [3.344, 4.948, 24.215], [3.345, 7.757, 24.268], [8.605, -0.351, 22.257], [1.596, 4.9, 22.258], [10.346, -0.305, 24.215], [10.314, 7.416, 19.036], [1.597, 3.334, 18.555], [8.594, 2.178, 22.455], [3.426, 6.03, 20.488], [10.45, 8.863, 20.397], [1.388, 5.973, 18.76], [1.593, 7.428, 22.456], [8.117, 9.816, 14.478], [3.305, 7.202, 18.872], [3.342, 6.317, 22.742], [6.842, 6.316, 22.743], [1.594, 8.902, 23.842], [6.82, 0.716, 20.616], [6.884, 5.983, 20.593], [10.334, 3.56, 20.368], [5.099, -0.346, 22.257], [10.346, 2.505, 24.264], [8.594, 8.901, 23.842], [6.842, 2.507, 24.266], [1.597, 2.178, 22.453], [1.596, 3.651, 23.842], [8.515, 10.109, 20.172], [3.346, 2.506, 24.266], [8.723, 8.728, 18.603], [5.286, 4.607, 20.062], [6.843, 1.068, 22.741], [10.242, 6.1, 20.638], [6.917, 3.426, 16.169], [8.597, 3.652, 23.842], [5.062, 9.904, 20.19], [6.814, 8.766, 20.19], [7.082, 2.395, 17.959], [10.345, 1.065, 22.74], [5.095, 4.902, 22.256], [3.484, 3.544, 20.257], [7.854, 3.317, 10.769], [2.637, 9.724, 16.433], [1.617, 0.898, 16.173], [5.24, 10.072, 14.636], [8.503, 9.898, 16.701], [6.601, 9.611, 13.658], [10.392, 5.053, 16.943], [5.796, 5.817, 12.982], [1.599, 0.772, 18.626], [8.944, 3.51, 18.208], [3.331, 6.258, 16.98], [4.99, 9.92, 16.813], [0.396, 3.445, 13.793], [6.397, 0.281, 12.256], [9.745, 4.571, 12.357], [1.485, 1.179, 14.5], [10.538, 7.334, 16.909], [6.779, 0.785, 16.836], [5.091, 4.919, 16.496], [4.821, 0.632, 18.624], [3.112, 1.807, 16.698], [4.299, 9.307, 11.742], [6.8, 8.456, 16.869]]}, "run_times": ["melt and quench of 2 cells with the learned potential PET-MAD, 64 runs (167 atoms): 3,238 to 5,527 s each on 4 vCPUs (AMD EPYC, Intel Xeon).", "r²SCAN relaxation, 128 runs (167 atoms): 131 to 953 s each on 16 vCPUs (AMD EPYC, Intel Xeon).", "HSE06 single point, 4 runs (167 atoms): 482 to 805 s each on 16 vCPUs (AMD EPYC, Intel Xeon)."]}